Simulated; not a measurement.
{"formula": "Fr3PtH5", "space_group": "P4/mbm", "property": "spin–orbit splittings at the band edges", "method": {"name": "r²SCAN with spin–orbit coupling", "program": "dft", "known_error": "In our tests on 11 semiconductors with no atom heavier than tellurium, r²SCAN's split-off energies were typically 5% under the measured ones (in Carrier and Wei, arXiv:cond-mat/0403409), while its gaps are usually too narrow, and its spin splittings have had only one test against measurement (Sakano et al., arXiv:1205.3005)."}, "notes": ["The bands, and so the gap, were made self-consistent with spin–orbit coupling, with no atom moved.", "The crystal has an inversion, which with time reversal keeps every level twofold, so no band's spins are split.", "The remaining notes are on the crystal's structure and ground state.", "Nearly all the compounds of Fr from which the hull is built are copies of like elements' compounds, so a missing competing phase is likelier than usual.", "The gap in r²SCAN+rVV10 is typically 20 to 30% too narrow, by our tests."], "structure": {"cell": {"a": 8.164, "c": 6.287}, "sites": [["Fr", "2a", 0, 0, 0], ["Fr", "4h", 0.1843, 0.6843, 0.5], ["Pt", "2d", 0, 0.5, 0], ["H", "2b", 0, 0, 0.5], ["H", "8k", 0.3973, 0.8973, 0.1824]], "relaxed_in": "r²SCAN+rVV10", "starting_structure": "a guess, made by putting other elements into another crystal's structure, with its cell estimated from like compounds, by learned potentials and a fit to DFT's volumes"}, "values": {"r²SCAN_gap_without_the_coupling_eV": 2.07, "r²SCAN_gap_with_the_coupling_eV": 2.03, "valence_top_at": "Z", "conduction_bottom_at": "M", "valence_spin_splitting_meV": 0, "valence_spin_splitting_coefficient_α_eV_Å": 0, "conduction_spin_splitting_meV": 0, "conduction_spin_splitting_coefficient_α_eV_Å": 0}, "ground_state": {"method": "r²SCAN+rVV10", "program": "dft", "energy_above_hull_meV_per_atom": 0, "magnetic_order": "none"}, "notes_on_the_results": {"notes": ["Without the coupling, neither edge is a threefold level that lies clear of the other bands, so no split-off energy is given."]}, "run_times": {"this_property": ["r²SCAN single point, 2 runs (18 atoms): 24 s (24 k-points) and 33 s (96 k-points) on 4 vCPUs (Intel Xeon).", "r²SCAN single point with band energies, 2 runs (18 atoms, 24 k-points): 14 s (bands at 32 k-points) and 19 s (bands at 59 k-points) on 16 vCPUs (Intel Xeon).", "r²SCAN+SOC single point with band energies (18 atoms, 24 k-points, with a search for the band edges over many further k-points): 6.2 min on 16 vCPUs (Intel Xeon).", "Together these used 1.9 vCPU-hours."]}}